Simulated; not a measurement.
{"formula": "PrH2Br", "space_group": "R-3m", "property": "effective masses", "method": {"name": "r²SCAN+rVV10 without spin–orbit coupling or phonons, as the bare bands' conductivity masses, averaged over each edge's carriers at 300 K", "program": "Our DFT code and BoltzTraP2 26.3.1", "known_error": "We have no test with 4f electrons in the core, and in our tests against HSE06 with spin–orbit coupling, r²SCAN's mean masses were 8% off for the electrons of 12 semiconductors and 13% off for the holes of nine, which were mostly too light."}, "notes": ["A carrier's mass is the harmonic mean over directions.", "The distance to the next band is the least at one k-point, among the states within 0.1 eV of the edge.", "Real 4f levels, which are left out, can lie within the gap, and then take the place of a band edge.", "Values are capped at 50 mₑ. A heavier mass is only rough, and the interpolation's noise can make it far too light.", "Coordinates of k are in the reciprocal axes of the conventional cell.", "The remaining notes are on the crystal's structure and ground state.", "Pr is calculated as trivalent, with its 4f electrons held in the core, so their moment and levels are left out. Its PAW file is pslibrary's, regenerated with an added f projector that was set by agreement with VASP.", "The gap in r²SCAN+rVV10 is usually too narrow, but the 4f levels that are left out, above all Pr's and Tb's, can really lie inside a wide gap, and make the real one narrower still."], "values": {"electron_mass_mₑ": 0.86, "electron_masses_by_direction_mₑ": {"in the ab plane": 0.72, "along c": 1.4}, "electron_density_of_states_mass_mₑ": 3.0, "effective_density_of_conduction_states_at_300_K_per_cm3": 1.3e+20, "conduction_bottom_at": "near k = (0.09, 0.09, 0)", "distance_to_the_next_conduction_band_eV": 0.23, "hole_mass_mₑ": 0.29, "hole_masses_by_direction_mₑ": {"in the ab plane": 0.2, "along c": "over 50"}, "hole_density_of_states_mass_mₑ": 0.75, "effective_density_of_valence_states_at_300_K_per_cm3": 1.6e+19, "valence_top_at": "Γ", "distance_to_the_next_valence_band_eV": 1.45}, "structure": {"cell": {"a": 3.96, "c": 31.477}, "sites": [["Pr", "6c", 0, 0, 0.1126], ["H", "6c", 0, 0, 0.1876], ["H", "6c", 0, 0, 0.453], ["Br", "6c", 0, 0, 0.2838]], "relaxed_in": "r²SCAN+rVV10", "starting_structure": "a calculated one, made by putting other elements into a structure from the Materials Project or the Crystallography Open Database and relaxing it with the learned potential PET-OMat"}, "ground_state": {"method": "r²SCAN+rVV10", "program": "our DFT code", "energy_above_hull_meV_per_atom": 0, "magnetic_order_without_4f_moments": "none"}, "notes_on_the_results": {"notes": ["Holes, whose edge lies at Γ: 0.20 mₑ in the ab plane and 220 along c, with a harmonic mean of 0.29. Their density-of-states mass, with all bands and valleys, is 0.75 mₑ. At the edge's own wavevector, the next band lies 1.73 eV lower. Among the states within 0.1 eV of the edge, that vertical distance falls to about 1.45 eV."]}, "run_times": {"this_property": ["Our DFT code, r²SCAN+rVV10 single point with band energies, 2 runs (8 atoms, 100 k-points): 7 s (bands at 2 k-points) and 12 s (bands at 49 k-points) on 4 vCPUs (Intel Xeon).", "Our DFT code, r²SCAN+rVV10 single point with band energies, 5 runs (8 atoms, 100 k-points): from 3 s (bands at 247 k-points) to 14 s (bands at 260 k-points) on 16 vCPUs, summing to 40 s.", "BoltzTraP2, band interpolation and Boltzmann transport (8 atoms, 5 bands, 767 irreducible k-points): 35 s on 4 vCPUs (Intel Xeon).", "Together these used 14 vCPU-minutes."]}}